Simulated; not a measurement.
{"formula": "Mg4Ru5P2", "space_group": "Pbam", "property": "relaxed structure and formation energy", "method": {"name": "r²SCAN", "program": "dft", "known_error": "On alloys and other crystals with few anions or none in our tests, it missed measured formation enthalpies by 0.05 eV per atom and volumes by 1.5% on average. Its competing phases and elements may have used any of our builds. Put on one zero, their energies agreed within 0.13 meV per atom in nine of ten, but about one magnetic run in fifty ended in another state."}, "notes": ["A learned potential took the relaxation's first steps, and DFT finished it. No distortion of lower symmetry was looked for, except any that an order of spins or orbitals brings, so the crystal may be unstable against one.", "The hull is built from a list of measured and predicted phases of these elements, in the same method. Most of those were relaxed by a learned potential and then loosely by DFT, which in a few left the potential's cell as it was.", "In our tests the cohesive energies of 22 transition metals missed by 0.4 eV per atom on average, and a compound carries its elements' errors in proportion.", "The states at the Fermi level are averaged over about 0.1 eV.", "A label such as Mg1 counts that element's sites, in the structure's order.", "The formation energy is relative to hcp Mg, hcp Ru and black P (measured enthalpies usually start from red P or else from white P, which lies higher).", "Our list of phases has no other structure of this formula, so none was compared."], "values": {"formation_energy_eV_per_atom": -0.389, "energy_above_hull_meV_per_atom": 31, "cohesive_energy_eV_per_atom": 4.49, "band_gap_eV": 0.0, "states_at_fermi_level_per_eV_per_atom": 0.49, "unenhanced_sommerfeld_coefficient_mJ_per_K2_per_mol_of_atoms": 1.15, "density_g_per_cm3": 6.74, "volume_Å3_per_atom": 14.89, "magnetic_order": "none", "dimensions_of_bonding": 3, "is_polar": false, "nearest_neighbours_Å": {"Ru–P": 2.27, "Mg–Ru": 2.71}, "neighbours": {"Mg1": "6 Ru (2 at 2.71, 2 at 2.73 and 2 at 2.84 Å), 1 P at 2.82 Å and 4 Mg (1 at 2.82, 2 at 3.09 and 1 at 3.12 Å)", "Mg2": "8 Ru (6 at 2.72 to 2.80 and 2 at 3.20 Å), 2 P at 2.79 and 2.99 Å and 3 Mg (1 at 2.82 and 2 at 3.09 Å) [1 more P at 3.57 Å]", "Ru1": "4 P at 2.39 Å, 4 Mg at 2.72 Å and 6 Ru (2 at 2.85, 2 at 2.95 and 2 at 3.09 Å)", "Ru2": "2 P at 2.27 Å (86° apart), 6 Mg (2 at 2.80, 2 at 2.84 and 2 at 3.20 Å) and 4 Ru (1 at 2.95, 2 at 3.09 and 1 at 3.10 Å)", "Ru3": "2 P at 2.28 Å (85° apart), 6 Mg (2 at 2.71, 2 at 2.73 and 2 at 2.76 Å) and 4 Ru (1 at 2.85, 2 at 3.09 and 1 at 3.10 Å)", "P": "6 Ru (2 at 2.27, 2 at 2.28 and 2 at 2.39 Å) and 3 Mg (1 at 2.79, 1 at 2.82 and 1 at 2.99 Å)"}, "lowest_mixture_of_other_formulas": [{"formula": "MgRuP", "space_group": "Pnma", "share_of_atoms": 0.545, "formation_energy_eV_per_atom": -0.694, "structure_is_from": "OQMD"}, {"formula": "Mg3Ru2", "space_group": "P4_132", "share_of_atoms": 0.303, "formation_energy_eV_per_atom": -0.138, "structure_is_from": "the Materials Project"}, {"formula": "Ru", "share_of_atoms": 0.151}], "energy_above_that_mixture_meV_per_atom": 31}, "structure": {"cell": {"a": 8.893, "b": 11.937, "c": 3.086}, "sites": [["Mg", "4g", 0.0148, 0.3696, 0], ["Mg", "4g", 0.1446, 0.1538, 0], ["Ru", "2b", 0, 0, 0.5], ["Ru", "4h", 0.1584, 0.7828, 0.5], ["Ru", "4h", 0.1804, 0.513, 0.5], ["P", "4g", 0.1763, 0.9211, 0]], "relaxed_in": "r²SCAN", "before_relaxation": {"source": "a calculated one from the Alexandria database", "space_group": "Pbam", "cell": {"a": 8.97, "b": 12.035, "c": 3.097}, "sites": [["Mg", "4g", 0.0154, 0.3695, 0], ["Mg", "4g", 0.1447, 0.1549, 0], ["Ru", "2b", 0, 0, 0.5], ["Ru", "4h", 0.1573, 0.7817, 0.5], ["Ru", "4h", 0.1801, 0.5133, 0.5], ["P", "4g", 0.176, 0.9207, 0]]}}, "notes_on_the_results": {"notes": ["Through its 4 P, Ru1 shares edges with 6 Ru, and corners with 8 Ru (Ru–P–Ru 128 to 133°). Through their 2 P, Ru2 and Ru3 each share edges with 2 Ru, and corners with 6 Ru (Ru–P–Ru 85 to 148°). That count leaves out Mg.", "No lower state came from starting with parallel or opposed spins."]}, "run_times": {"relaxation_and_ground_state": ["The learned potential PET-MAD, first guess at the structure, which DFT may not use (22 atoms): 18 s on 4 vCPUs (AMD EPYC).", "r²SCAN single point, 2 runs (22 atoms): 11 s (96 k-points, light settings) and 24 s (36 k-points, spin-polarised) on 4 vCPUs (AMD EPYC).", "r²SCAN single point, 9 runs: from 12 s (22 atoms, 96 k-points, spin-polarised, light settings) to 35 s (44 atoms, 48 k-points, spin-polarised, light settings) on 16 vCPUs, summing to 3.0 min.", "r²SCAN relaxation, 2 runs (22 atoms): 11 s (144 k-points, 6 steps) and 16 s (264 k-points, 4 steps) on 16 vCPUs (AMD EPYC).", "r²SCAN single point with band energies (22 atoms, 162 k-points, bands at 147 k-points): 19 s on 16 vCPUs (AMD EPYC).", "Together these used 65 vCPU-minutes."]}}